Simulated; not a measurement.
{"formula": "Ba2Ga5Ge3", "space_group": "P-4m2", "property": "relaxed structure and formation energy", "method": {"name": "r²SCAN", "program": "dft", "known_error": "On alloys and other crystals with few anions or none in our tests, it missed measured formation enthalpies by 0.05 eV per atom and volumes by 1.5% on average. Its competing phases and elements may have used any of our builds. Put on one zero, their energies agreed within 0.13 meV per atom in nine of ten, but about one magnetic run in fifty ended in another state."}, "notes": ["A learned potential took the relaxation's first steps, and DFT finished it. No distortion of lower symmetry was looked for, except any that an order of spins or orbitals brings, so the crystal may be unstable against one.", "The hull is built from a list of measured and predicted phases of these elements, in the same method. Most of those were relaxed by a learned potential and then loosely by DFT, which in a few left the potential's cell as it was.", "The states at the Fermi level are averaged over about 0.1 eV.", "A label such as Ga1 counts that element's sites, in the structure's order.", "The formation energy is relative to bcc Ba, α-Ga and diamond Ge."], "structure": {"cell": {"a": 4.759, "c": 10.125}, "sites": [["Ba", "2g", 0, 0.5, 0.2486], ["Ga", "1a", 0, 0, 0], ["Ga", "1b", 0.5, 0.5, 0], ["Ga", "1c", 0.5, 0.5, 0.5], ["Ga", "2g", 0, 0.5, 0.8757], ["Ge", "1d", 0, 0, 0.5], ["Ge", "2g", 0, 0.5, 0.618]], "relaxed_in": "r²SCAN", "before_relaxation": {"source": "a calculated one from the Alexandria database", "space_group": "P-4m2", "cell": {"a": 4.796, "c": 10.295}, "sites": [["Ba", "2g", 0, 0.5, 0.2485], ["Ga", "1a", 0, 0, 0], ["Ga", "1b", 0.5, 0.5, 0], ["Ga", "1c", 0.5, 0.5, 0.5], ["Ga", "2g", 0, 0.5, 0.8753], ["Ge", "1d", 0, 0, 0.5], ["Ge", "2g", 0, 0.5, 0.6163]]}}, "values": {"formation_energy_eV_per_atom": -0.412, "energy_above_hull_meV_per_atom": 82, "cohesive_energy_eV_per_atom": 3.4, "band_gap_eV": 0.0, "states_at_fermi_level_per_eV_per_atom": 0.25, "unenhanced_sommerfeld_coefficient_mJ_per_K2_per_mol_of_atoms": 0.59, "density_g_per_cm3": 6.09, "volume_Å3_per_atom": 22.93, "magnetic_order": "none", "dimensions_of_bonding": 3, "is_polar": false, "nearest_neighbours_Å": {"Ga–Ge": 2.61, "Ge–Ge": 2.66, "Ga–Ga": 2.69, "Ba–Ga": 3.46}, "neighbours": {"Ba": "11 Ga at 3.46 to 3.78 Å and 7 Ge (2 at 3.48, 4 at 3.63 and 1 at 3.74 Å)", "Ga1 and Ga2": "4 Ga at 2.69 Å and 4 Ba at 3.46 Å [4 more Ga at 3.37 Å]", "Ga3": "4 Ge at 2.66 Å and 4 Ba at 3.48 Å [4 more Ge at 3.37 Å]", "Ga4": "1 Ge at 2.61 Å, 4 Ga at 2.69 Å and 5 Ba (4 at 3.59 and 1 at 3.78 Å)", "Ge1": "4 Ge at 2.66 Å, 4 Ga at 3.37 Å and 4 Ba at 3.48 Å", "Ge2": "3 Ga (1 at 2.61 and 2 at 2.66 Å), 2 Ge at 2.66 Å and 5 Ba (4 at 3.63 and 1 at 3.74 Å)"}, "lowest_mixture_of_other_formulas": [{"formula": "BaGa2Ge2", "space_group": "Pnma", "share_of_atoms": 0.75, "formation_energy_eV_per_atom": -0.49, "structure_is_by_analogy": true}, {"formula": "BaGa4", "space_group": "I4/mmm", "share_of_atoms": 0.25, "formation_energy_eV_per_atom": -0.509, "structure_is_from": "the Materials Project"}], "energy_above_that_mixture_meV_per_atom": 82}, "notes_on_the_results": {"notes": ["Another structure of this formula, one from Alexandria in space group Ibam, lies 16 meV per atom below the crystal. That structure has a formation energy of −0.428 eV per atom and 22.8 Å³ per atom, and is listed with 20 atoms in its primitive cell. On its own mesh of k-points, that structure's gap is zero in r²SCAN.", "No moments survive from a start with parallel spins."]}, "run_times": {"relaxation_and_ground_state": ["The learned potential PET-MAD, first guess at the structure, which DFT may not use (10 atoms): 20 s on 4 vCPUs (AMD EPYC).", "r²SCAN single point, 4 runs (10 atoms): from 17 s (144 k-points, light settings) to 30 s (384 k-points) on 4 vCPUs (Intel Xeon), summing to 88 s.", "r²SCAN relaxation (10 atoms, 192 k-points, 5 steps): 10 s on 16 vCPUs (Intel Xeon).", "r²SCAN single point with band energies (10 atoms, 192 k-points, bands at 121 k-points): 17 s on 16 vCPUs (Intel Xeon).", "Together these used 14 vCPU-minutes."]}}